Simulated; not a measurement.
{"formula": "BaOsO4Br", "space_group": "C2/m", "property": "Mössbauer parameters", "of": {"nucleus": "189Os"}, "method": {"name": "r²SCAN+rVV10", "program": "dft", "known_error": "These runs use the DFT code's usual PAW data, as the ground state did."}, "notes": ["The parameters are for atoms at rest. Velocities are for the γ ray of 36.2 keV. The coupling is eQVzz, for the ground level's tabulated quadrupole moment Q of +860 mb (Stone, IAEA, INDC(NDS)-0833, 2021).", "The hyperfine field rests on the calculated magnetic order, leaves out its orbital and dipolar parts, which can be as large, and isn't given as a value. It has hardly been tested at this nucleus, and may be several times off.", "The isomer shift is against a source of ¹⁸⁹Ir, from the density at the nucleus by a straight line that is fitted to the measured shifts of 5 sites. So few sites, none of them in an alloy, make the known error itself unsure, and three of them are complex ions, which we calculated in salts of our own choice. We haven't compared this nucleus's calculated couplings with measured ones.", "Spin–orbit coupling is left out, which can move the gradients at and beside Os. In our tests it moved some heavy elements' by next to nothing, and Bi's in Bi₂Se₃ by over half.", "The gradients are those of the magnetic state, whose order, uneven filling of the orbitals or slight distortion can give a site a gradient or an asymmetry that the structure's symmetry forbids.", "The gradient at Os depends on how its open d shell is filled, which spin–orbit coupling, left out here, can change. In our tests on four salts of Fe with nearly degenerate d orbitals, the splittings were mostly 1.6 to 3 times too large.", "The remaining notes are on the crystal's structure and ground state.", "r²SCAN+rVV10 can choose the wrong magnetic order, or give one to a crystal that really has none."], "caution": "The crystal's structure or ground state is in some doubt; see the notes after the results.", "structure": {"cell": {"a": 10.418, "b": 7.968, "c": 7.651, "beta": 101.11}, "sites": [["Ba", "4i", 0.2306, 0, 0.1491], ["Os", "4i", 0.3496, 0, 0.733], ["O", "4i", 0.2777, 0, 0.5105], ["O", "4i", 0.4846, 0, 0.2794], ["O", "8j", 0.1625, 0.3261, 0.1298], ["Br", "4i", 0.0576, 0, 0.7513]], "relaxed_in": "r²SCAN+rVV10", "starting_structure": "a calculated one from the Alexandria database"}, "values": {"sites": {"Os": {"isomer_shift_mm_per_s": -2.47, "quadrupole_coupling_mm_per_s": 15.19, "Vzz_1e21_V_per_m2": 21.3, "asymmetry": 0.15, "Vzz_axis": "at 72° to its shortest bond (to O)", "contact_hyperfine_field_T": null}}}, "ground_state": {"method": "r²SCAN+rVV10", "program": "dft", "energy_above_hull_meV_per_atom": 97, "magnetic_order": "antiferromagnetic"}, "notes_on_the_results": {"notes": ["At Os the calculation gives a contact hyperfine field of size 32.5 T.", "By Löwdin's projections in the DFT code, Os's d orbitals hold 5.54 electrons, and dxy + dx²−y² − (dxz + dyz)/2 − dz² is +0.10, with z along the axis of Vzz. These counts move charge from anions to cations, so they compare only between sites with like neighbours, and to about 0.03 electron. A positive imbalance makes Vzz more positive, but uneven p orbitals, which aren't counted, often outweigh it.", "The remaining notes are on the crystal's structure and ground state.", "The crystal's relaxation moved far from the starting structure.", "In r²SCAN+rVV10, a gap as narrow as this crystal's is often half the real one, or less."]}, "run_times": {"this_property": ["r²SCAN+rVV10 single point with electric field gradients (28 atoms, 72 k-points, spin-polarised): 32 s on 16 vCPUs (Intel Xeon).", "r²SCAN+rVV10 single point (28 atoms, 72 k-points, spin-polarised): 84 s on 16 vCPUs (Intel Xeon).", "Together these used 31 vCPU-minutes."]}}